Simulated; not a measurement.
{"formula": "LiMgVO4", "space_group": "Cmcm", "property": "Seebeck coefficient against doping and temperature", "of": {"carriers": "electrons"}, "method": {"name": "Boltzmann equation at a constant relaxation time, on r²SCAN's bands with spin–orbit coupling", "program": "The DFT code and BoltzTraP2 26.3.1", "known_error": "In our only tests with gaps over 1 eV in r²SCAN, on three oxides and TiCoSb, whose gaps reach 2.2 eV, it fell short of all 14 measured coefficients, typically by a third."}, "notes": ["BoltzTraP2 interpolated the bands from 121 k-points that symmetry leaves distinct, and misses further points near the edges by about 2 meV.", "Each mass is that of one parabolic band with as many electrons and the same conductivity or Seebeck coefficient.", "The values without an axis are for grains of all orientations side by side.", "While one sign of carrier conducts, the coefficient depends on how the relaxation time changes with energy, and not on its length. The second set of values has scattering in proportion to the density of states, which in doped crystals missed measurements by more, nearly always falling short, and sometimes had the wrong sign.", "Doping only moves the Fermi level in the static crystal's bands, which is crude at 10²¹ per cm³. Phonon drag and polarons are left out, and whether the crystal can be so doped or so heated isn't calculated.", "The remaining notes are on the crystal's structure and ground state.", "In a chromate or an alkali metal's vanadate, the gap in r²SCAN can be too wide, as four were by 15 to 23% in our tests."], "caution": "Some of these results are doubtful; see the notes after them.", "values": {"net_doping_per_cm3": [1e+18, 1e+19, 1e+20, 1e+21], "seebeck_coefficient_microvolt_per_K": {"300 K": [-699, -501, -306, -136], "600 K": [-809, -611, -413, -225], "900 K": [-864, -665, -467, -272]}, "seebeck_coefficient_with_scattering_by_density_of_states_microvolt_per_K": {"300 K": [-633, -435, -241, -71], "600 K": [-730, -532, -335, -145], "900 K": [-793, -594, -396, -202]}, "seebeck_coefficient_by_axis_microvolt_per_K": {"a": {"300 K": [-698, -500, -305, -135], "600 K": [-801, -603, -406, -216], "900 K": [-852, -654, -456, -260]}, "b": {"300 K": [-698, -500, -305, -139], "600 K": [-823, -625, -428, -242], "900 K": [-881, -683, -485, -290]}, "c": {"300 K": [-705, -507, -311, -138], "600 K": [-811, -613, -416, -226], "900 K": [-868, -669, -471, -276]}}, "conductivity_over_relaxation_time_1e18_per_ohm_m_s": {"300 K": [0.0056, 0.056, 0.55, 4.9], "600 K": [0.0037, 0.037, 0.37, 3.4], "900 K": [0.0025, 0.025, 0.25, 2.4]}, "conductivity_over_relaxation_time_by_axis_1e18_per_ohm_m_s": {"a": {"300 K": [0.0091, 0.091, 0.9, 7.9], "600 K": [0.0059, 0.059, 0.59, 5.3], "900 K": [0.0038, 0.038, 0.38, 3.6]}, "b": {"300 K": [0.0041, 0.041, 0.4, 3.5], "600 K": [0.0029, 0.029, 0.28, 2.6], "900 K": [0.0021, 0.021, 0.21, 2.0]}, "c": {"300 K": [0.0034, 0.034, 0.34, 3.1], "600 K": [0.0024, 0.024, 0.24, 2.2], "900 K": [0.0016, 0.016, 0.16, 1.5]}}, "fermi_level_above_the_conduction_band_bottom_eV": {"300 K": [-0.15, -0.09, -0.02, 0.06], "600 K": [-0.36, -0.25, -0.12, 0.0], "900 K": [-0.62, -0.44, -0.26, -0.07]}, "conductivity_mass_in_electron_masses": {"300 K": [5.1, 5.1, 5.1, 5.8], "600 K": [7.6, 7.6, 7.6, 8.3], "900 K": [11, 11, 11, 12]}, "seebeck_mass_in_electron_masses": {"300 K": [4.9, 4.9, 5.0, 5.3], "600 K": [5.8, 5.8, 5.8, 5.9], "900 K": [5.9, 5.9, 5.9, 5.8]}, "highest_power_factor_over_relaxation_time_1e10_W_per_m_K2_s": {"300 K": 9.1, "600 K": 17, "900 K": 17}, "doping_at_that_power_factor_per_cm3": {"300 K": 1e+21, "600 K": 1e+21, "900 K": 1e+21}, "seebeck_coefficient_at_that_power_factor_microvolt_per_K": {"300 K": -136, "600 K": -225, "900 K": -272}, "gap_of_these_bands_eV": 3.8}, "structure": {"cell": {"a": 5.624, "b": 8.571, "c": 6.216}, "sites": [["Li", "4c", 0, 0.3376, 0.25], ["Mg", "4a", 0, 0, 0], ["V", "4c", 0, 0.6455, 0.25], ["O", "8f", 0, 0.241, 0.5298], ["O", "8g", 0.2448, 0.5199, 0.25]], "relaxed_in": "r²SCAN", "starting_structure": "a measured one from the Crystallography Open Database"}, "ground_state": {"method": "r²SCAN", "program": "dft", "energy_above_hull_meV_per_atom": 0, "magnetic_order": "none"}, "notes_on_the_results": {"notes": ["The electrons are so heavy that they may hop rather than move in bands, which the calculation assumes.", "The bands have a gap of 3.80 eV, against a gap of 3.80 eV without spin–orbit coupling.", "Within 0.3 eV of their bottom, the conduction bands have minima at Γ (one valley) and at the zone-boundary point k = (0, 0, 0.5) (one valley, 0.11 eV higher). Here k is in the reciprocal axes of the conventional cell. Valleys with a barrier of under 15 meV between them count as one.", "The highest power factor is sought among the dopings of 10¹⁷ to 10²¹ per cm³ that give the coefficient the carriers' own sign, and leave the Fermi level within 0.5 eV of the gap. At 300, 600 and 900 K it is still rising at one of those limits."]}, "run_times": {"this_property": ["r²SCAN+SOC single point with band energies, 2 runs (14 atoms, 60 k-points): 12 s (bands at 60 k-points) and 17 s (bands at 101 k-points) on 16 vCPUs (AMD EPYC).", "BoltzTraP2, band interpolation and Boltzmann transport (14 atoms, 12 bands, 121 irreducible k-points): 6 s on 4 vCPUs (AMD EPYC).", "BoltzTraP2, band interpolation and search for valleys (14 atoms, 12 bands, 121 irreducible k-points): 3 s on 4 vCPUs (AMD EPYC).", "Together these used 8.3 vCPU-minutes."]}}